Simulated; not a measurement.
{"formula": "Mg2CdZnO4", "space_group": "I-42m", "property": "relaxed structure and formation energy", "method": {"name": "r²SCAN", "program": "dft", "known_error": "On oxides and halides in our tests, it missed measured formation enthalpies by 0.07 eV per atom and volumes by 1% on average. Its competing phases and elements may have used any of our builds. Put on one zero, their energies agreed within 0.13 meV per atom in nine of ten, but about one magnetic run in fifty ended in another state."}, "notes": ["A learned potential took the relaxation's first steps, and DFT finished it. No distortion of lower symmetry was looked for, except any that an order of spins or orbitals brings, so the crystal may be unstable against one.", "The hull is built from a list of measured and predicted phases of these elements, in the same method. Most of those were relaxed by a learned potential and then loosely by DFT, which in a few left the potential's cell as it was.", "The formation energy is relative to hcp Mg, hcp Cd, hcp Zn and O₂ molecules.", "Our list of phases has no other structure of this formula, so none was compared.", "The gap of an oxide of Zn, Cd, In or tetravalent Sn in r²SCAN is often half the real one."], "structure": {"cell": {"a": 4.707, "c": 9.241}, "sites": [["Mg", "4d", 0, 0.5, 0.25], ["Cd", "2a", 0, 0, 0], ["Zn", "2b", 0, 0, 0.5], ["O", "8i", 0.2304, 0.2304, 0.3649]], "relaxed_in": "r²SCAN", "before_relaxation": {"source": "a calculated one from the Alexandria database", "space_group": "I-42m", "cell": {"a": 4.772, "c": 9.374}, "sites": [["Mg", "4d", 0, 0.5, 0.25], ["Cd", "2a", 0, 0, 0], ["Zn", "2b", 0, 0, 0.5], ["O", "8i", 0.2306, 0.2306, 0.3643]]}}, "values": {"formation_energy_eV_per_atom": -2.111, "energy_above_hull_meV_per_atom": 99, "cohesive_energy_eV_per_atom": 4.28, "band_gap_eV": 1.91, "gap_is_direct": true, "least_direct_gap_eV": 1.91, "density_g_per_cm3": 4.71, "volume_Å3_per_atom": 12.8, "magnetic_order": "none", "dimensions_of_bonding": 3, "is_polar": false, "nearest_neighbours_Å": {"Mg–O": 1.98, "Zn–O": 1.98, "Cd–O": 2.19}, "neighbours": {"Mg": "4 O at 1.98 Å [MgO₄ tetrahedron, angles 107 to 115°]", "Cd": "4 O at 2.19 Å [CdO₄ tetrahedron]", "Zn": "4 O at 1.98 Å [ZnO₄ tetrahedron, angles 102 to 113°]", "O": "1 Zn at 1.98 Å, 2 Mg at 1.98 Å and 1 Cd at 2.19 Å"}, "shortest_distances_of_other_pairs_Å": {"Mg–Cd": 3.3, "Mg–Zn": 3.3, "Mg–Mg": 3.33, "Cd–Zn": 3.33}, "lowest_mixture_of_other_formulas": [{"formula": "MgO", "space_group": "Fm-3m", "share_of_atoms": 0.5, "formation_energy_eV_per_atom": -2.973, "structure_is_from": "the Materials Project"}, {"formula": "CdO", "space_group": "Fm-3m", "share_of_atoms": 0.25, "formation_energy_eV_per_atom": -1.257, "structure_is_from": "the Materials Project"}, {"formula": "ZnO", "space_group": "P6_3mc", "share_of_atoms": 0.25, "formation_energy_eV_per_atom": -1.636, "structure_is_from": "the Materials Project"}], "energy_above_that_mixture_meV_per_atom": 99}, "notes_on_the_results": {"notes": ["Through its 4 O, Mg shares corners with 4 Mg (Mg–O–Mg 115°), 4 Cd and 4 Zn. Through its 4 O, Cd shares corners with 8 Mg and 4 Zn. Through its 4 O, Zn shares corners with 8 Mg and 4 Cd.", "No moments survive from a start with parallel spins.", "The band gap is direct, at Γ."]}, "run_times": {"relaxation_and_ground_state": ["The learned potential PET-MAD, first guess at the structure, which DFT may not use (8 atoms): 14 s on 4 vCPUs (Intel Xeon).", "r²SCAN single point, 2 runs (8 atoms): 9 s (400 k-points) and 10 s (5×5×5 k-mesh, spin-polarised) on 4 vCPUs (Intel Xeon).", "r²SCAN relaxation (8 atoms, 5×5×5 k-mesh, 4 steps): 6 s on 4 vCPUs (Intel Xeon 6975P-C).", "r²SCAN single point with band energies, 2 runs (8 atoms, 5×5×5 k-mesh): 4 s (bands at 3 k-points) and 6 s (bands at 70 k-points) on 4 vCPUs (AMD EPYC 9R45).", "Together these used 3.3 vCPU-minutes."]}}